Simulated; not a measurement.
{"formula": "La8Ag2In", "space_group": "C2/m", "property": "relaxed structure and formation energy", "method": {"name": "r²SCAN", "program": "dft", "known_error": "On alloys and other crystals with few anions or none in our tests, it missed measured formation enthalpies by 0.05 eV per atom and volumes by 1.5% on average. Its competing phases and elements may have used any of our builds. Put on one zero, their energies agreed within 0.13 meV per atom in nine of ten, but about one magnetic run in fifty ended in another state."}, "notes": ["The hull is built from a list of measured and predicted phases of these elements, in the same method. Most of those were relaxed by a learned potential and then loosely by DFT, which in a few left the potential's cell as it was.", "In our tests the cohesive energies of 22 transition metals missed by 0.4 eV per atom on average, and a compound carries its elements' errors in proportion.", "The states at the Fermi level are averaged over about 0.1 eV.", "A label such as La1 counts that element's sites, in the structure's order.", "The formation energy is relative to double hcp La, fcc Ag and tetragonal In.", "Our list of phases has no other structure of this formula, so none was compared."], "values": {"formation_energy_eV_per_atom": -0.209, "energy_above_hull_meV_per_atom": 33, "cohesive_energy_eV_per_atom": 3.81, "band_gap_eV": 0.0, "states_at_fermi_level_per_eV_per_atom": 1.1, "unenhanced_sommerfeld_coefficient_mJ_per_K2_per_mol_of_atoms": 2.59, "density_g_per_cm3": 6.65, "volume_Å3_per_atom": 32.73, "magnetic_order": "none", "dimensions_of_bonding": 3, "is_polar": false, "nearest_neighbours_Å": {"La–Ag": 3.16, "La–In": 3.32}, "neighbours": {"La1": "3 Ag (2 at 3.33 and 1 at 3.43 Å), 1 In at 3.49 Å and 9 La at 3.71 to 4.06 Å", "La2": "1 Ag at 3.20 Å, 1 In at 3.32 Å and 9 La at 3.39 to 4.06 Å", "La3": "3 Ag (1 at 3.16 and 2 at 3.40 Å), 2 In at 3.54 Å and 8 La at 3.73 to 4.01 Å", "La4": "1 Ag at 3.19 Å and 10 La at 3.44 to 4.01 Å", "Ag": "8 La at 3.16 to 3.43 Å", "In": "8 La (2 at 3.32, 2 at 3.49 and 4 at 3.54 Å) [cube]"}, "shortest_distances_of_other_pairs_Å": {"Ag–Ag": 3.81}, "lowest_mixture_of_other_formulas": [{"formula": "La2Ag", "space_group": "Pnma", "share_of_atoms": 0.545, "formation_energy_eV_per_atom": -0.181, "structure_is_by_analogy": true}, {"formula": "La3In", "space_group": "P6_3/mmc", "share_of_atoms": 0.364, "formation_energy_eV_per_atom": -0.392, "structure_is_by_analogy": true}, {"formula": "La", "share_of_atoms": 0.091}], "energy_above_that_mixture_meV_per_atom": 33}, "structure": {"cell": {"a": 17.12, "b": 5.469, "c": 8.852, "beta": 119.67}, "sites": [["La", "4i", 0.0972, 0, 0.4516], ["La", "4i", 0.1855, 0, 0.9698], ["La", "4i", 0.3552, 0, 0.7912], ["La", "4i", 0.4292, 0, 0.2746], ["Ag", "4i", 0.278, 0, 0.3848], ["In", "2a", 0, 0, 0]], "relaxed_in": "r²SCAN", "before_relaxation": {"source": "a calculated one from the Alexandria database", "space_group": "C2/m", "cell": {"a": 16.975, "b": 5.521, "c": 8.825, "beta": 119.68}, "sites": [["La", "4i", 0.0968, 0, 0.4526], ["La", "4i", 0.1852, 0, 0.9648], ["La", "4i", 0.3579, 0, 0.7961], ["La", "4i", 0.4291, 0, 0.2739], ["Ag", "4i", 0.2751, 0, 0.383], ["In", "2a", 0, 0, 0]]}}, "notes_on_the_results": {"notes": ["DFT reaches this structure both by itself and after a learned potential has taken the relaxation's first steps. No distortion of lower symmetry was looked for, except any that an order of spins or orbitals brings, so the crystal may be unstable against one.", "The La₃In in the mixture lies 6 meV per atom below a measured form, which is in space group Pm-3m (COD 1538828).", "No lower state came from starting with parallel or opposed spins."]}, "run_times": {"relaxation_and_ground_state": ["The learned potential PET-MAD, first guess at the structure, which DFT may not use (11 atoms): 17 s on 4 vCPUs (AMD EPYC).", "r²SCAN single point, 3 runs (11 atoms): from 18 s (96 k-points, light settings) to 32 s (24 k-points, spin-polarised) on 4 vCPUs (AMD EPYC), summing to 78 s.", "r²SCAN single point, 14 runs: from 16 s (11 atoms, 96 k-points, spin-polarised, light settings) to 42 s (22 atoms, 48 k-points, spin-polarised, light settings) on 16 vCPUs (AMD EPYC), summing to 6.3 min.", "r²SCAN relaxation, 2 runs (11 atoms): 10 s (45 k-points, 4 steps) and 39 s (120 k-points, 10 steps) on 16 vCPUs (AMD EPYC).", "r²SCAN single point with band energies (11 atoms, 120 k-points, bands at 180 k-points): 30 s on 16 vCPUs (AMD EPYC).", "Together these used 2.1 vCPU-hours."]}}